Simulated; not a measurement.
{"formula": "MnNi", "space_group": "Pm-3m", "property": "vacancy", "of": {"defect": "Ni vacancy", "charge": 0}, "method": {"name": "r²SCAN supercell, relaxed in a fixed cell", "program": "dft", "known_error": "In 25 pure metals the vacancy's energy was 0.3 eV from the measured one on average and up to 1.1 eV off; no alloy or metallic compound was checked, and of magnetic compounds only two oxides, whose O vacancies were 0.3 and 0.9 eV too high."}, "notes": ["It is in a ferromagnetic supercell of 64 atoms that repeats every 10.1 Å.", "In the compound the chemical potential of Ni is at most its element's, and wherever it is lower, the vacancy costs less by as much.", "The remaining notes are on the crystal's structure and ground state.", "r²SCAN can give a metal moments that are too large, or that the real one lacks, and can choose the wrong order.", "r²SCAN's large moments on Mn made several metals' volumes over 5% too large in our tests."], "values": {"formation_energy_with_its_atom_put_in_its_element_eV": 1.1, "the_same_with_no_atom_moved_eV": 1.44, "element_as": "ferromagnetic fcc Ni (space group Fm-3m)", "change_of_net_moment_muB": -1.4}, "structure": {"cell": {"a": 2.921}, "sites": [["Mn", "1a", 0, 0, 0], ["Ni", "1b", 0.5, 0.5, 0.5]], "relaxed_in": "r²SCAN", "starting_structure": "a calculated one from the Materials Project"}, "ground_state": {"method": "r²SCAN", "program": "dft", "energy_above_hull_meV_per_atom": 0, "magnetic_order": "ferromagnetic"}, "notes_on_the_results": {"notes": ["Relaxing moves the nearest atoms: 8 Mn by 0.09 Å inwards on average; 6 Ni by 0.06 Å outwards on average.", "A learned potential (PET-OMat) gave DFT its first guess, and found no other low minimum by pushing the atoms around this vacancy."]}, "run_times": {"this_property": ["The learned potential PET-OMat, relaxations of a supercell with a vacancy (63 atoms, 1 defect position): 29 s on 16 vCPUs (AMD EPYC).", "r²SCAN relaxation in a fixed cell, 2 runs (3×3×3 k-mesh, spin-polarised, 4 steps): 45 s (64 atoms) and 65 s (63 atoms) on 16 vCPUs (AMD EPYC).", "r²SCAN single point, 2 runs (2 atoms, spin-polarised): 6 s (864 k-points) and 10 s (6,912 k-points) on 4 vCPUs (AMD EPYC).", "r²SCAN single point, 2 runs (63 atoms, spin-polarised): 34 s (3×3×3 k-mesh) and 2.0 min (6×6×6 k-mesh) on 16 vCPUs (AMD EPYC).", "Together these used 80 vCPU-minutes.", "Its runs, timed or not, include those on the perfect crystal, but not any shared ones behind its element's energy."]}}